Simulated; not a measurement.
{"title": "H* + H* → H₂(g), at two neighbouring top atoms (Ga–H and Ga–H) on H-covered GaN(0001), strained by −3.0% in its plane", "sort": "recombinative desorption", "process": "epitaxy on GaN from the vapour, or its doping, pretreatment or contamination", "equation": "H* + H* → H₂(g)", "surface": "H-covered GaN(0001), strained by −3.0% in its plane: the face that ends in Ga. Three top atoms in four bear H. The site is two neighbouring top atoms (Ga and Ga), which each bear H. In the equation, * marks a group on the surface.", "series": [{"series": "recombinative desorption, as the strain changes (reaction: H* + H* → H₂(g); crystal: GaN; face: (0001); cover of the other sites: H; at two neighbouring top atoms (Ga–H and Ga–H), with one top atom in four uncovered)", "what_changes": "the strain", "here": "strained by −3.0% in its plane"}, {"series": "recombinative desorption, as the reaction changes (crystal: GaN; face: (0001); cover of the other sites: H; site: two neighbouring top atoms; strain: strained by −3.0% in its plane)", "what_changes": "the reaction", "here": "H* + H* → H₂(g), at two neighbouring top atoms (Ga–H and Ga–H), with one top atom in four uncovered"}], "method": {"slab": "The slab has 8 atomic layers, and was built, before its strain, at the bulk's r²SCAN+rVV10 lattice constants. Its lowest two layers are held, as is the underside's ending of H on three dangling bonds in four and BF₃ on the fourth. The top's reconstruction and cover were chosen, and weren't tested against others. For this record DFT relaxed all but the 45 held atoms of the slab's 126 (Ga₄₈B₃N₄₈H₁₈F₉), in a periodic cell of 10.67 by 10.67 Å at 120° (0.99 nm²) that is 25 Å high.", "dft": "Plane-wave PAW DFT in our DFT code, with a cutoff of 570 eV (around which the plane waves fade out), a 2×2 mesh of k-points shifted from Γ by 0.5 and 0.5 of a step, Gaussian smearing of 0.02 eV and a dipole correction. Each gas is one molecule in a box, at the same cutoff. Structures were converged on r²SCAN+rVV10's own forces, to 0.03 eV/Å unless a doubt says otherwise, by our optimiser, in which a learned potential only chooses the next point. Each energy is then a single point with a search for lower electronic states, magnetic ones included. The values in HSE06-D3(BJ), rev-vdW-DF2, RPBE and ωB97M-V are such single points on r²SCAN+rVV10's structures, and not those methods' own minima or saddles. RPBE has no dispersion term, so can put a state that dispersion binds, as it does a large adsorbed molecule, far too high.", "search": "Paths were searched with the potential PET-MAD (PET-MAD-S 1.6, learned from r²SCAN without spin), with D3(BJ) added. From 1 choice of reacting atoms it relaxed 95 poses with the bonds half made, tried to climb from 1 of them to saddles, and drove the bonds from 10 other starts, and found 11 paths, repeats included. One of the lowest paths was then tried in DFT. Each saddle has a negative curvature in DFT, and was followed down on both sides. A lower path, or another reaction altogether, may exist.", "zero_point_terms": "They are harmonic, from the vibrations of 9 atoms at and around the reacting bonds, with all the others held. Each is for r²SCAN+rVV10's own states, and needn't suit a method whose value is between others."}, "known_errors": ["This sort of step missed our check against measurements. Against 6 measured barriers to the desorption of H₂ from Si, Ge and diamond, and of HCl and HBr from Ge, with zero-point terms added and the lowest of our mechanisms for each, r²SCAN+rVV10 was off by 0.33 eV on average (15% of their mean size), and too high in 4. On the same structures the error was 0.34 eV (15%) in HSE06-D3(BJ), 0.43 eV (19%) in rev-vdW-DF2, 0.49 eV (21%) in RPBE. Of 8 differences over 0.3 eV between those cases, r²SCAN+rVV10 had the right sign in 8, and was off by 0.63 eV (39%) on average. Most of the references rest on desorption peaks with an assumed prefactor, and are uncertain by about 15%. The largest misses, on diamond, are each for one mechanism. ", "In 94 random steps of this kind, a second search with two to four times the tries found a path more than 0.1 eV lower, or one with no barrier, in 6, where barriers averaged 1.0 eV. Six slower ones hadn't ended, and neither search can find a mechanism that wasn't among its routes.", "On our structures, mostly of non-metals, VASP's single points repeated 133 of r²SCAN+rVV10's barriers to 0.008 eV on average (1% of their mean size), and 159 reaction energies to 0.012 eV (1%). A finer k-mesh moved such values by under 0.01 eV on average (under 1%), and by 0.17 eV at most.", "Energies are electronic ones, extrapolated to no smearing, with no zero-point, thermal or entropy terms and no spin–orbit coupling. They hold for this slab and coverage, and the slab's size wasn't varied for this case."], "reacting_bonds": {"site_and_mechanism": "the two groups join and leave", "bonds_to_form": ["H125–H126"], "bonds_to_break": ["Ga6–H125", "Ga3–H126"]}, "outcome": "One saddle was found on the path.", "values": [{"quantity": "barrier", "definition": "The energy of the saddle less that of the surface before the step.", "eV": {"r²SCAN+rVV10": 2.61, "HSE06-D3(BJ)": 2.73, "rev-vdW-DF2": 2.48, "RPBE": 2.41, "ωB97M-V": 2.94}, "agreement": "The slab's 4 methods with dispersion span 0.46 eV, or 18% of r²SCAN+rVV10's value.", "zero_point_term_to_add_eV": {"r²SCAN+rVV10": -0.08}}, {"quantity": "reverse barrier", "definition": "The energy of the saddle less that of the path's end.", "eV": {"r²SCAN+rVV10": 0.41, "HSE06-D3(BJ)": 0.39, "rev-vdW-DF2": 0.38, "RPBE": 0.36, "ωB97M-V": 0.47}, "agreement": "The slab's 4 methods with dispersion span 0.09 eV, or 22% of r²SCAN+rVV10's value.", "zero_point_term_to_add_eV": {"r²SCAN+rVV10": -0.02}}, {"quantity": "reaction energy", "definition": "The energy of the products apart less that of the surface before the step. It's negative where the step releases energy. The surface after is the lowest of 2 relaxed forms.", "eV": {"r²SCAN+rVV10": 2.42, "HSE06-D3(BJ)": 2.57, "rev-vdW-DF2": 2.24, "RPBE": 1.98, "ωB97M-V": 2.72}, "agreement": "The slab's 4 methods with dispersion agree on the sign, and span 0.48 eV, or 20% of r²SCAN+rVV10's value. RPBE, without dispersion, has the same sign as r²SCAN+rVV10.", "zero_point_term_to_add_eV": {"r²SCAN+rVV10": -0.14}}, {"quantity": "reaction energy before anything leaves", "definition": "The energy of the path's end less that of the surface before the step.", "eV": {"r²SCAN+rVV10": 2.2, "HSE06-D3(BJ)": 2.33, "rev-vdW-DF2": 2.1, "RPBE": 2.05, "ωB97M-V": 2.47}, "agreement": "The slab's 4 methods with dispersion agree on the sign, and span 0.37 eV, or 17% of r²SCAN+rVV10's value. RPBE, without dispersion, has the same sign as r²SCAN+rVV10.", "zero_point_term_to_add_eV": {"r²SCAN+rVV10": -0.06}}, {"quantity": "desorption energy of what leaves", "definition": "The energy of the products apart less that of the path's end. It includes the surface's relaxation afterwards, and no barrier to it was searched for.", "eV": {"r²SCAN+rVV10": 0.22, "HSE06-D3(BJ)": 0.24, "rev-vdW-DF2": 0.13, "RPBE": -0.07, "ωB97M-V": 0.25}, "agreement": "The slab's 4 methods with dispersion agree on the sign, and span 0.12 eV, or 55% of r²SCAN+rVV10's value. RPBE, without dispersion, has the opposite sign to r²SCAN+rVV10.", "zero_point_term_to_add_eV": {"r²SCAN+rVV10": -0.08}}], "rate_constants": {"about": "log₁₀ of rates in s⁻¹ over one saddle at one site, by harmonic transition-state theory. Each takes its method's energies, and r²SCAN+rVV10's quantum vibrations of the atoms that the zero-point terms cover, with those under 50 cm⁻¹ raised to that. The spread is that of the methods with dispersion. It isn't the whole error, since tunnelling, other paths, anharmonic motion and the other atoms' entropy are left out. None is given where a barrier is too low for the theory, or from a molecule that the method binds by under 3kT. They haven't been checked against measurements, and aren't rates of growth or etching.", "tables": [{"of": "From the surface before the step over the saddle.", "rates": [{"celsius": 700, "log10_per_second": {"r²SCAN+rVV10": 1.0, "HSE06-D3(BJ)": 0.4, "rev-vdW-DF2": 1.7, "RPBE": 2.0, "ωB97M-V": -0.7}, "spread_in_decades": 2.4}, {"celsius": 900, "log10_per_second": {"r²SCAN+rVV10": 3.3, "HSE06-D3(BJ)": 2.8, "rev-vdW-DF2": 3.9, "RPBE": 4.2, "ωB97M-V": 1.9}, "spread_in_decades": 2.0}, {"celsius": 1100, "log10_per_second": {"r²SCAN+rVV10": 5.0, "HSE06-D3(BJ)": 4.5, "rev-vdW-DF2": 5.4, "RPBE": 5.7, "ωB97M-V": 3.7}, "spread_in_decades": 1.7}]}]}, "states": {"about": "All of these are r²SCAN+rVV10's, unless a key names another method. An atom's number is its place in the cell, and a bonded neighbour is any atom within about 1.3 times the sum of the covalent radii, which at a saddle can be a mere contact. Energies count from the surface before the step, with any arriving gas far away. An imaginary wavenumber is from DFT's curvature along a direction that the optimiser's model gave, so its size is a lower limit. Stiff vibrations are the harmonic ones above 1300 cm⁻¹, of the atoms around the reacting bonds alone. Atoms' moments are Hirshfeld's. A slab's gap and edges are those of the whole thin slab at its k-points, surface states and underside included, so they aren't the material's own. Those points omit Γ, so they can overstate even the slab's gap, and serve only to compare states. Where a molecule has no bound empty level, its LUMO is a state of its box. The dipole is the whole cell's, and is positive where its positive end is on top.", "in_order": [{"state": "the surface before the step", "is": "a minimum", "energy_eV": 0.0, "lengths_Å": {"H125–H126": 3.09, "Ga6–H125": 1.55, "Ga3–H126": 1.55}, "stiff_vibrations_per_cm": [1990, 1999], "bonded_neighbours_Å": {"Ga3": "H126 1.55, N17 1.93, N15 1.94, N13 1.94", "Ga6": "H125 1.55, N17 1.93, N16 1.95, N20 1.95", "H125": "Ga6 1.55", "H126": "Ga3 1.55"}, "bader_charges_e": {"Ga3": 1.49, "Ga6": 1.49, "H125": -0.37, "H126": -0.37}, "gap_eV": {"r²SCAN+rVV10": 3.08, "HSE06-D3(BJ)": 4.0}, "band_edges_from_the_vacuum_eV": {"r²SCAN+rVV10": {"highest_filled": -6.76, "lowest_empty": -3.69}, "HSE06-D3(BJ)": {"highest_filled": -7.3, "lowest_empty": -3.3}}, "dipole_e_Å": 0.81}, {"state": "the path's start", "is": "a minimum", "energy_eV": 0.0, "lengths_Å": {"H125–H126": 3.08, "Ga6–H125": 1.55, "Ga3–H126": 1.55}}, {"state": "the saddle", "is": "a saddle", "energy_eV": 2.61, "lengths_Å": {"H125–H126": 0.78, "Ga6–H125": 2.39, "Ga3–H126": 2.37}, "angles_deg": {"Ga6–H125–H126": 119, "Ga3–H126–H125": 120}, "imaginary_wavenumber_per_cm": 437, "stiff_vibrations_per_cm": [3566], "bonded_neighbours_Å": {"Ga3": "N17 1.94, N15 1.95, N13 1.95", "Ga6": "N17 1.94, N20 1.95, N16 1.95", "H125": "H126 0.78", "H126": "H125 0.78"}, "bader_charges_e": {"Ga3": 1.16, "Ga6": 1.16, "H125": -0.04, "H126": -0.04}, "moments_muB": {"cell": 0.0, "Ga3": 0.48, "Ga6": -0.48}, "gap_eV": {"r²SCAN+rVV10": 1.39, "HSE06-D3(BJ)": 1.89}, "dipole_e_Å": 0.87}, {"state": "the path's end", "is": "a minimum", "energy_eV": 2.2, "lengths_Å": {"H125–H126": 0.76, "Ga6–H125": 3.54, "Ga3–H126": 3.52}, "stiff_vibrations_per_cm": [4187], "bonded_neighbours_Å": {"Ga3": "N17 1.94, N13 1.95, N15 1.97", "Ga6": "N17 1.94, N16 1.95, N20 1.97", "H125": "H126 0.76", "H126": "H125 0.76"}, "bader_charges_e": {"Ga3": 1.12, "Ga6": 1.12, "H125": 0.01, "H126": 0.01}, "moments_muB": {"cell": 0.0, "Ga3": 0.5, "Ga6": -0.5}, "gap_eV": {"r²SCAN+rVV10": 1.55, "HSE06-D3(BJ)": 2.03}, "dipole_e_Å": 0.94}, {"state": "the surface after the step", "is": "a minimum", "bonded_neighbours_Å": {"Ga3": "N17 1.93, N13 1.95, N15 1.97", "Ga6": "N17 1.93, N16 1.95, N20 1.97"}, "bader_charges_e": {"Ga3": 1.13, "Ga6": 1.13}, "moments_muB": {"cell": 0.0, "Ga3": -0.49, "Ga6": 0.49}, "gap_eV": {"r²SCAN+rVV10": 1.49, "HSE06-D3(BJ)": 1.95}, "band_edges_from_the_vacuum_eV": {"r²SCAN+rVV10": {"highest_filled": -5.34, "lowest_empty": -3.85}, "HSE06-D3(BJ)": {"highest_filled": -5.51, "lowest_empty": -3.55}}, "dipole_e_Å": 0.84}, {"state": "the leaving gas", "is": "a molecule of H₂", "lengths_Å": {"H125–H126": 0.74}, "stiff_vibrations_per_cm": [4436], "bonded_neighbours_Å": {"H125": "H126 0.74", "H126": "H125 0.74"}, "bader_charges_e": {"H125": 0.0, "H126": 0.0}, "homo_lumo_gap_eV": {"r²SCAN+rVV10": 10.91, "HSE06-D3(BJ)": 11.49}}]}, "structures": {"about": "Positions in Å of the reacting groups and the atoms that hold them, with the vacuum along +z. The slab is periodic in its plane, so two bonded atoms may be printed a cell apart. The minima and saddles are r²SCAN+rVV10's.", "the path's start": "Ga3 0.90 1.56 16.65; Ga6 3.54 3.08 16.65; N13 1.74 0.00 15.85; N15 -0.87 1.51 15.85; N16 4.47 1.57 15.85; N17 1.78 3.08 15.85; N20 4.47 4.59 15.85; H125 3.56 3.08 18.19; H126 0.89 1.54 18.19", "the saddle": "Ga3 0.86 1.55 16.65; Ga6 3.57 3.11 16.64; N13 1.74 0.00 15.85; N15 -0.90 1.50 15.82; N16 4.47 1.58 15.84; N17 1.79 3.07 15.87; N20 4.49 4.61 15.82; H125 3.00 1.75 18.52; H126 2.31 1.38 18.52", "the path's end": "Ga3 0.95 1.58 16.65; Ga6 3.50 3.05 16.65; N13 1.75 -0.01 15.84; N15 -0.85 1.50 15.87; N16 4.47 1.56 15.84; N17 1.76 3.12 15.80; N20 4.46 4.57 15.87; H125 3.97 0.06 18.48; H126 3.30 -0.30 18.48"}, "run_times": ["relaxations with the learned potential PET-MAD and D3(BJ) (126 atoms): 27 s on 8 vCPUs (Intel Xeon).", "search for the step's paths with the learned potential PET-MAD and D3(BJ) (126 atoms): 626 s on 16 vCPUs (AMD EPYC).", "r²SCAN+rVV10 relaxation in our DFT code, with the learned potential PET-MAD choosing the steps, 4 runs (124 to 126 atoms): 97 to 534 s each on 16 vCPUs (AMD EPYC, AMD EPYC 9755, Intel Xeon).", "r²SCAN+rVV10 single point in our DFT code, with a search for lower electronic states, 8 runs (124 to 126 atoms): 168 to 678 s each on 16 vCPUs (AMD EPYC, Intel Xeon).", "r²SCAN+rVV10 search for saddles and their ends in our DFT code, with the learned potential PET-MAD choosing the steps (126 atoms): 2,581 s on 16 vCPUs (AMD EPYC).", "r²SCAN+rVV10 relaxation of a molecule in our DFT code, with the learned potential PET-MAD choosing the steps (2 atoms): 20 s on 8 vCPUs (Intel Xeon).", "r²SCAN+rVV10 single point of a molecule in our DFT code, with a search for lower electronic states (2 atoms): 53 s on 8 vCPUs (Intel Xeon).", "rev-vdW-DF2 single point of a molecule in our DFT code, with a search for lower electronic states (2 atoms): 25 s on 8 vCPUs (Intel Xeon).", "RPBE single point of a molecule in our DFT code, with a search for lower electronic states (2 atoms): 13 s on 8 vCPUs (Intel Xeon).", "HSE06-D3(BJ) single point of a molecule in our DFT code, with a search for lower electronic states (2 atoms): 22 s on 8 vCPUs (Intel Xeon).", "ωB97M-V single point of a molecule in our DFT code, with a search for lower electronic states (2 atoms): 60 s on 8 vCPUs (Intel Xeon).", "rev-vdW-DF2 single point in our DFT code, with a search for lower electronic states (126 atoms): 110 s on 16 vCPUs (Intel Xeon).", "RPBE single point in our DFT code, with a search for lower electronic states (126 atoms): 181 s on 16 vCPUs (Intel Xeon).", "HSE06-D3(BJ) single point in our DFT code, with a search for lower electronic states (126 atoms): 1,091 s on 16 vCPUs (Intel Xeon 6975P-C).", "ωB97M-V single point in our DFT code, with a search for lower electronic states (126 atoms): 3,797 s on 16 vCPUs (Intel Xeon).", "rev-vdW-DF2 single points on 3 structures in our DFT code, with a search for lower electronic states (126 atoms): 949 s on 16 vCPUs (Intel Xeon).", "RPBE single points on 3 structures in our DFT code, with a search for lower electronic states (126 atoms): 777 s on 16 vCPUs (Intel Xeon).", "HSE06-D3(BJ) single points on 3 structures in our DFT code, with a search for lower electronic states (126 atoms): 1,043 s on 32 vCPUs (AMD EPYC).", "ωB97M-V single points on 3 structures in our DFT code, with a search for lower electronic states (126 atoms): 6,035 s on 32 vCPUs (AMD EPYC).", "r²SCAN+rVV10 force constants by finite differences in our DFT code, 4 runs (124 to 126 atoms): 2,473 to 5,088 s each on 16 vCPUs (Intel Xeon).", "r²SCAN+rVV10 force constants by finite differences in our DFT code (2 atoms): 57 s on 8 vCPUs (Intel Xeon)."]}